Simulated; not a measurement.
{"formula": "Nb6PtC4", "space_group": "Cmcm", "property": "relaxed structure and formation energy", "method": {"name": "r²SCAN", "program": "dft", "known_error": "On alloys and other crystals with few anions or none in our tests, it missed measured formation enthalpies by 0.05 eV per atom and volumes by 1.5% on average. Its competing phases and elements may have used any of our builds. Put on one zero, their energies agreed within 0.13 meV per atom in nine of ten, but about one magnetic run in fifty ended in another state."}, "notes": ["A learned potential took the relaxation's first steps, and DFT finished it. No distortion of lower symmetry was looked for, except any that an order of spins or orbitals brings, so the crystal may be unstable against one.", "The values with spin–orbit coupling rest on a further run, with no atom moved. All the others leave it out.", "The hull is built from a list of measured and predicted phases of these elements, in the same method. Most of those were relaxed by a learned potential and then loosely by DFT, which in a few left the potential's cell as it was.", "In our tests the cohesive energies of 22 transition metals missed by 0.4 eV per atom on average, and a compound carries its elements' errors in proportion.", "The states at the Fermi level are averaged over about 0.1 eV.", "A label such as Nb1 counts that element's sites, in the structure's order.", "The formation energy is relative to bcc Nb, fcc Pt and graphite.", "Our list of phases has no other structure of this formula, so none was compared."], "structure": {"cell": {"a": 3.205, "b": 10.78, "c": 16.77}, "sites": [["Nb", "4a", 0, 0, 0], ["Nb", "4c", 0, 0.1395, 0.25], ["Nb", "8f", 0, 0.2809, 0.5776], ["Nb", "8f", 0, 0.4615, 0.148], ["Pt", "4c", 0, 0.8347, 0.25], ["C", "8f", 0, 0.0907, 0.1227], ["C", "8f", 0, 0.3612, 0.0397]], "relaxed_in": "r²SCAN", "before_relaxation": {"source": "a calculated one from the Alexandria database", "space_group": "Cmcm", "cell": {"a": 3.202, "b": 10.849, "c": 16.974}, "sites": [["Nb", "4a", 0, 0, 0], ["Nb", "4c", 0, 0.1357, 0.25], ["Nb", "8f", 0, 0.2813, 0.5773], ["Nb", "8f", 0, 0.4607, 0.1473], ["Pt", "4c", 0, 0.8344, 0.25], ["C", "8f", 0, 0.0905, 0.1226], ["C", "8f", 0, 0.3611, 0.0392]]}}, "values": {"formation_energy_eV_per_atom": -0.666, "energy_above_hull_meV_per_atom": 30, "cohesive_energy_eV_per_atom": 7.46, "band_gap_eV": 0.0, "states_at_fermi_level_per_eV_per_atom": 0.42, "unenhanced_sommerfeld_coefficient_mJ_per_K2_per_mol_of_atoms": 0.99, "density_g_per_cm3": 9.18, "volume_Å3_per_atom": 13.17, "magnetic_order": "none", "formation_energy_with_spin_orbit_eV_per_atom": -0.666, "band_gap_with_spin_orbit_eV": 0.0, "states_at_fermi_level_with_spin_orbit_per_eV_per_atom": 0.42, "dimensions_of_bonding": 3, "is_polar": false, "nearest_neighbours_Å": {"Nb–C": 2.11, "Nb–Pt": 2.65}, "neighbours": {"Nb1": "6 C (2 at 2.28 and 4 at 2.29 Å) and 12 Nb at 2.98 to 3.30 Å [NbC₆ octahedron]", "Nb2": "2 C at 2.20 Å (152° apart), 3 Pt (2 at 2.65 and 1 at 3.28 Å) and 10 Nb (4 at 3.03, 2 at 3.21 and 4 at 3.41 Å)", "Nb3": "5 C (1 at 2.15, 2 at 2.25 and 2 at 2.31 Å), 12 Nb at 3.02 to 3.41 Å and 1 Pt at 3.15 Å", "Nb4": "3 C (1 at 2.11 and 2 at 2.16 Å), 2 Pt at 2.71 Å and 10 Nb at 2.98 to 3.42 Å", "Pt": "9 Nb (6 at 2.65 to 2.71 and 3 at 3.15 to 3.28 Å) and 2 Pt at 3.21 Å", "C1": "6 Nb at 2.16 to 2.28 Å", "C2": "6 Nb at 2.11 to 2.31 Å"}, "lowest_mixture_of_other_formulas": [{"formula": "Nb6C5", "space_group": "P3_112", "share_of_atoms": 0.75, "formation_energy_eV_per_atom": -0.702, "structure_is_by_analogy": true}, {"formula": "NbPt", "space_group": "P4/mmm", "share_of_atoms": 0.182, "formation_energy_eV_per_atom": -0.71, "structure_is_by_analogy": true}, {"formula": "Nb2C", "space_group": "Pnma", "share_of_atoms": 0.068, "formation_energy_eV_per_atom": -0.591, "structure_is_from": "the Materials Project"}], "energy_above_that_mixture_meV_per_atom": 30}, "notes_on_the_results": {"notes": ["Through its 2 to 6 C, each Nb shares edges with 0 to 12 Nb, and corners with 6 to 10 Nb (Nb–C–Nb 88 to 179°). That count leaves out Pt.", "No lower state came from starting with parallel spins."]}, "run_times": {"relaxation_and_ground_state": ["The learned potential PET-MAD, first guess at the structure, which DFT may not use (22 atoms): 11 s on 4 vCPUs (AMD EPYC).", "r²SCAN single point (22 atoms, 40 k-points, spin-polarised): 22 s on 4 vCPUs (Intel Xeon).", "r²SCAN single point, 4 runs (22 atoms): from 11 s (225 k-points, light settings) to 24 s (225 k-points, spin-polarised, light settings) on 16 vCPUs, summing to 59 s.", "r²SCAN relaxation, 2 runs (22 atoms, 6 steps): 23 s (300 k-points) and 30 s (160 k-points) on 16 vCPUs.", "r²SCAN single point with band energies (22 atoms, 160 k-points, bands at 164 k-points): 42 s on 16 vCPUs (Intel Xeon).", "r²SCAN single point with density of states (22 atoms, 96 k-points, 768-point k-mesh for the density of states): 18 s on 16 vCPUs (Intel Xeon).", "r²SCAN+SOC single point with density of states (22 atoms, 96 k-points, 768-point k-mesh for the density of states): 67 s on 16 vCPUs (Intel Xeon).", "Together these used 66 vCPU-minutes."]}}